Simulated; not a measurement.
{"property": "binding energies and charge levels of a defect pair", "host": "4H-SiC", "formula": "SiC", "space_group": "P6_3mc", "defect": "Sc on a site of Si next to vanadium (V, which isn't a vacancy) on a site of Si", "symbol": "Sc_Si–V_Si", "method": "The defects' values and the gaps are calculated by DFT, and not measured. The main ones are the hybrid HSE06's, with r²SCAN's beside them where those were obtained. The program is the DFT code, a plane-wave PAW code, at 420 eV, with one mean-value k-point in each supercell. In every functional the cell is held at r²SCAN's lattice, and the host's sites and the distances between them are r²SCAN's. At each charge r²SCAN relaxed many starts in the small cell (sites, bonds made or broken, spins and random moves), and the best of those in the main cell. HSE06 then relaxed the best few at the charges that might be stable, with further starts where a carrier might settle on one atom. In the main cell the lowest states' energies add r²SCAN's change from that k-point to a 2×2×2 mesh. Charged cells have Kumagai and Oba's correction (Phys. Rev. B 89, 195205), by our own code, with the static permittivity. Band edges are the perfect crystal's in the same functional, a hybrid's from a coarse mesh plus r²SCAN's change to a fine one, and they aren't shifted to the measured gap. As a check of the size, r²SCAN's lowest structures were relaxed again in the large cell. There is no spin–orbit coupling, dispersion term or vibrational energy. Each run's spin is collinear and fixed. Open shells with no net spin were tried only on dangling bonds in a covalent crystal, or where some moments had turned over by themselves. Holes on separate anions were mostly tried only with parallel spins, so their net spin is undecided.", "known_error": "Against 60 measured levels of pairs, most of them in Si and none a deep one in an oxide, this method's HSE06 missed by 0.09 eV on average and by at most 0.42, so close levels or spins may be in the wrong order, and 14 of the 60 came out metastable or at or beyond a band's edge. Against 18 measured binding energies HSE06 missed by 0.21 eV on average and by at most 0.74, nearly always binding too strongly. Other functionals' values weren't checked against measurements. Levels in wide-gap oxides and nitrides are probably less sure, since they move with the share of exact exchange. The large cell moved about 95% of r²SCAN's levels and bindings by 0.09 eV or less, though it tends to move a layered host's further. Searching 61 defects again, with three times the random moves, found a lower state in HSE06 for 5 of them, by 0.2 to 0.5 eV, and at 7 of 183 stable charges.", "definitions": "The two parts are nearest neighbours of their kinds of site, and an interstitial lies beside its partner or on an atom beside it. A binding energy is the separate parts' energy less the pair's, so it's positive where they attract. At a fixed charge the parts share it in the cheapest way that their counted states allow, which may leave a hole (h⁺) or an electron (e⁻) to the crystal. At a given Fermi level each has its own stable charge, and electrons come and go at that level. A neutral defect is the lowest of its neutral state and its charged ones with their carriers given to the crystal, at the band's edge or self-trapped. Each charge has the lowest sites, shape and spin that were found for it, so a level may join states on unlike sites. Levels are thermodynamic. Stable charges, structures and unlabelled values are HSE06's. A level at or just beyond an edge is of a localised state, and may lie inside the real gap, above all where HSE06's is too narrow. Another functional's values are for the same charges, from its own valence band, and may lie outside its own gap. They're left out where no such state was obtained in it, or its lowest isn't counted. A state isn't counted if a carrier has over 30% of its weight spread on the far half of the atoms, so shallow, hydrogen-like levels are missing, and such a donor or acceptor shows as charged across the gap. Nor is one in which the host breaks down at an extreme charge, by joining its anions with more holes than the parts bring or by further atoms leaving their sites, though most that have a milder charge's shape do count, as do most pairs with v_O at +2. Such states weren't searched in full. A state's energy is its cell's less the perfect cell's, with its electrons exchanged at the valence band's top and no reservoir for its atoms. Its nearest atoms are in Å from its middle. An atom's moment is the spin in its share of the cell, which can be a neighbour's dangling bond's. A small v is a vacancy.", "notes_with_values_in_HSE06_unless_they_name_another_method": ["Some of these results are doubtful; see the notes after them."], "band_gap_eV": {"HSE06": 3.14, "r2SCAN": 2.6}, "binding_energies": {"at_fixed_charge": [{"reaction": "Sc_Si(0) + V_Si(+1) → Sc_Si–V_Si(+1)", "binding_eV": {"HSE06": 0.42, "r2SCAN": 0.39, "r2SCAN_in_the_large_cell": 0.47}}, {"reaction": "Sc_Si(-1) + V_Si(+1) → Sc_Si–V_Si(0)", "binding_eV": {"HSE06": 0.84, "r2SCAN": 0.8, "r2SCAN_in_the_large_cell": 0.8}}, {"reaction": "Sc_Si(-1) + V_Si(0) → Sc_Si–V_Si(-1)", "binding_eV": {"HSE06": 0.29, "r2SCAN": 0.29, "r2SCAN_in_the_large_cell": 0.31}}, {"reaction": "Sc_Si(-1) + V_Si(-1) → Sc_Si–V_Si(-2)", "binding_eV": {"HSE06": -0.46, "r2SCAN": -0.42, "r2SCAN_in_the_large_cell": -0.39}}], "by_fermi_level_in_HSE06": [{"fermi_level": "the valence band's top", "reaction": "Sc_Si(0) + V_Si(+1) → Sc_Si–V_Si(+1)", "binding_eV": {"HSE06": 0.42}}, {"fermi_level": "mid-gap", "reaction": "Sc_Si(-1) + V_Si(0) → Sc_Si–V_Si(0) + e⁻", "binding_eV": {"HSE06": 0.35}}, {"fermi_level": "the conduction band's bottom", "reaction": "Sc_Si(-1) + V_Si(-1) → Sc_Si–V_Si(-2)", "binding_eV": {"HSE06": -0.46}}], "between_neutral_defects_in_HSE06": {"binding_eV": {"HSE06": 1.45}, "with_their_carriers_in_the_crystal": []}, "further_apart_in_r2SCAN": {"charge": 0, "about": "Some pairings beyond nearest neighbours, on the nearest pair's kinds of site, each relaxed once at its spin, with no search. A negative energy means that it's bound more strongly.", "pairings": [{"sites_apart_Å": 4.36, "energy_above_the_nearest_pair_eV": {"r2SCAN": 0.47}}, {"sites_apart_Å": 4.36, "energy_above_the_nearest_pair_eV": {"r2SCAN": 0.48}}, {"sites_apart_Å": 4.36, "energy_above_the_nearest_pair_eV": {"r2SCAN": 0.49}}]}}, "stable_charges_in_HSE06": [1, 0, -1, -2], "charge_transition_levels": [{"transition": "(+1/0)", "above_valence_band_eV": {"HSE06": 0.05, "r2SCAN": -0.19, "r2SCAN_in_the_large_cell": -0.13}, "below_conduction_band_in_HSE06_eV": 3.09}, {"transition": "(0/-1)", "above_valence_band_eV": {"HSE06": 1.63, "r2SCAN": 1.51, "r2SCAN_in_the_large_cell": 1.48}, "below_conduction_band_in_HSE06_eV": 1.51}, {"transition": "(-1/-2)", "above_valence_band_eV": {"HSE06": 2.71, "r2SCAN": 2.47, "r2SCAN_in_the_large_cell": 2.46}, "below_conduction_band_in_HSE06_eV": 0.43}], "parts_alone": {"Sc_Si": {"stable_charges_in_HSE06": [0, -1], "charge_transition_levels": [{"transition": "(0/-1)", "above_valence_band_eV": {"HSE06": 0.47, "r2SCAN": 0.23, "r2SCAN_in_the_large_cell": 0.2}, "below_conduction_band_in_HSE06_eV": 2.67}], "levels_at_or_just_beyond_an_edge_in_HSE06": [{"transition": "(+1/0)", "above_valence_band_eV": {"HSE06": -0.04, "r2SCAN": -0.22}, "below_conduction_band_in_HSE06_eV": 3.18}]}, "V_Si": {"stable_charges_in_HSE06": [1, 0, -1], "charge_transition_levels": [{"transition": "(+1/0)", "above_valence_band_eV": {"HSE06": 1.08, "r2SCAN": 0.99, "r2SCAN_in_the_large_cell": 0.99}, "below_conduction_band_in_HSE06_eV": 2.06}, {"transition": "(0/-1)", "above_valence_band_eV": {"HSE06": 1.96, "r2SCAN": 1.76, "r2SCAN_in_the_large_cell": 1.76}, "below_conduction_band_in_HSE06_eV": 1.18}]}}, "states": [{"method": "HSE06, with r²SCAN's change to the finer mesh in its energy", "charge": 2, "stable_for_fermi_levels_eV": null, "net_spin_μB": 2, "structure": "One V lies on a 4-fold site of Si, with 4 C at 1.85 to 1.93 Å. One Sc lies on a 4-fold site of Si, with 5 C at 2.09 to 2.88 Å. Those two atoms are 3.25 Å apart. Its largest moments, in μB, are 0.51 on C, 0.45 on C, 0.22 on Sc and 0.11 on C.", "energy_eV": {"HSE06": -3770.53}, "of_which_Kumagai_Oba_correction_eV": 0.834}, {"method": "HSE06, with r²SCAN's change to the finer mesh in its energy", "charge": 1, "stable_for_fermi_levels_eV": [0.0, 0.05], "net_spin_μB": 1, "structure": "One Sc lies on a 4-fold site of Si, with 5 C at 2.08 to 2.94 Å. One V lies on a 4-fold site of Si, with 4 C at 1.83 to 1.93 Å. Those two atoms are 3.15 Å apart. Its largest moments, in μB, are 0.56 on C and 0.10 on Sc.", "energy_eV": {"HSE06": -3770.933}, "of_which_Kumagai_Oba_correction_eV": 0.264, "nearest_atoms": ["Sc 0.81 1.35 -0.06", "V -0.81 -1.35 0.06", "C 0.76 -0.70 -0.62", "C -0.79 -3.17 -0.56", "C -2.36 -0.40 -0.57", "C -0.78 -1.32 1.99", "C -0.95 2.33 -0.60", "C 0.77 1.35 2.08", "C 2.61 2.41 -0.65"], "next_state_found": {"method": "HSE06, with r²SCAN's change to the finer mesh in its energy", "higher_by_eV": {"HSE06": 0.04}, "net_spin_μB": 1, "structure": "One Sc lies on a 4-fold site of Si, with 5 C at 2.09 to 2.93 Å. One V lies on a 4-fold site of Si, with 4 C at 1.82 to 1.96 Å. Those two atoms are 3.07 Å apart. Its largest moments, in μB, are 0.54 on C and 0.11 on Sc."}}, {"method": "HSE06, with r²SCAN's change to the finer mesh in its energy", "charge": 0, "stable_for_fermi_levels_eV": [0.05, 1.63], "net_spin_μB": 0, "structure": "One Sc lies on a 4-fold site of Si, with 4 C at 2.09 to 2.15 Å. One V lies on a 4-fold site of Si, with 4 C at 1.81 to 1.96 Å. Those two atoms are 3.07 Å apart.", "energy_eV": {"HSE06": -3770.882}, "of_which_Kumagai_Oba_correction_eV": 0, "nearest_atoms": ["Sc 0.79 -0.46 1.23", "V -0.79 0.46 -1.23", "C -0.98 0.56 0.57", "C -0.74 2.27 -1.84", "C -2.34 -0.49 -1.84", "C 0.84 -0.49 -1.75", "C 0.81 -2.47 0.64", "C 2.55 0.53 0.64", "C 0.80 -0.46 3.37"], "next_state_found": {"method": "HSE06, with r²SCAN's change to the finer mesh in its energy", "higher_by_eV": {"HSE06": 0.04}, "net_spin_μB": 0, "structure": "One Sc lies on a 4-fold site of Si, with 4 C at 2.09 to 2.15 Å. One V lies on a 4-fold site of Si, with 4 C at 1.81 to 1.94 Å. Those two atoms are 3.10 Å apart."}}, {"method": "HSE06, with r²SCAN's change to the finer mesh in its energy", "charge": -1, "stable_for_fermi_levels_eV": [1.63, 2.71], "net_spin_μB": 1, "structure": "One Sc lies on a 4-fold site of Si, with 4 C at 2.10 to 2.14 Å. One V lies on a 4-fold site of Si, with 4 C at 1.87 to 2.00 Å. Those two atoms are 3.09 Å apart. Its largest moments, in μB, are 1.00 on V.", "energy_eV": {"HSE06": -3769.25}, "of_which_Kumagai_Oba_correction_eV": 0.041, "nearest_atoms": ["Sc 0.78 1.33 -0.02", "V -0.78 -1.33 0.02", "C 0.83 -0.68 -0.67", "C -0.75 -3.20 -0.60", "C -2.38 -0.35 -0.59", "C -0.76 -1.29 2.02", "C -0.95 2.36 -0.63", "C 2.52 2.36 -0.63", "C 0.79 1.37 2.12"], "next_state_found": {"method": "HSE06, with r²SCAN's change to the finer mesh in its energy", "higher_by_eV": {"HSE06": 0.04}, "net_spin_μB": 1, "structure": "One Sc lies on a 4-fold site of Si, with 4 C at 2.10 to 2.16 Å. One V lies on a 4-fold site of Si, with 4 C at 1.87 to 1.98 Å. Those two atoms are 3.13 Å apart. Its largest moments, in μB, are 0.99 on V."}}, {"method": "HSE06, with r²SCAN's change to the finer mesh in its energy", "charge": -2, "stable_for_fermi_levels_eV": [2.71, 3.14], "net_spin_μB": 2, "structure": "One Sc lies on a 4-fold site of Si, with 4 C at 2.07 to 2.14 Å. One V lies on a 4-fold site of Si, with 4 C at 1.96 to 2.07 Å. Those two atoms are 3.12 Å apart. Its largest moments, in μB, are 1.82 on V.", "energy_eV": {"HSE06": -3766.536}, "of_which_Kumagai_Oba_correction_eV": 0.415, "nearest_atoms": ["Sc 0.78 1.35 0.00", "V -0.78 -1.35 0.00", "C 0.90 -0.59 -0.69", "C -0.75 -3.26 -0.62", "C -2.43 -0.34 -0.62", "C -0.76 -1.30 2.06", "C -0.97 2.35 -0.65", "C 2.53 2.36 -0.64", "C 0.79 1.35 2.14"], "next_state_found": {"method": "HSE06, with r²SCAN's change to the finer mesh in its energy", "higher_by_eV": {"HSE06": 0.2}, "net_spin_μB": 2, "structure": "One Sc lies on a 4-fold site of Si, with 4 C at 2.07 to 2.12 Å. One V lies on a 4-fold site of Si, with 4 C at 2.00 to 2.04 Å. Those two atoms are 3.14 Å apart. Its largest moments, in μB, are 1.82 on V."}}, {"method": "HSE06, with r²SCAN's change to the finer mesh in its energy", "charge": -3, "stable_for_fermi_levels_eV": null, "net_spin_μB": 3, "structure": "One Sc lies on a 4-fold site of Si, with 4 C at 2.09 to 2.16 Å. One V lies on a 4-fold site of Si, with 4 C at 1.98 to 2.08 Å. Those two atoms are 3.01 Å apart. Its largest moments, in μB, are 2.11 on V and 0.17 on Sc.", "energy_eV": {"HSE06": -3762.696}, "of_which_Kumagai_Oba_correction_eV": 1.104}], "search": {"charges_tried": [-4, -3, -2, -1, 0, 1, 2, 3, 4], "r2SCAN_relaxations_in_the_small_cell": 517, "r2SCAN_relaxations_in_the_main_cell": 44, "HSE06_relaxations": 17}, "host_crystal": {"lattice": "relaxed in r²SCAN", "primitive_cell_Å": ["3.0775 0.0000 0.0000", "-1.5388 2.6652 0.0000", "0.0000 0.0000 10.0765"], "atoms_Å": ["Si 0.0000 0.0000 10.0762", "Si 0.0000 0.0000 5.0380", "Si 0.0000 1.7768 2.5194", "Si 1.5388 0.8884 7.5577", "C 0.0000 0.0000 1.8885", "C 0.0000 0.0000 6.9268", "C 0.0000 1.7768 4.4143", "C 1.5388 0.8884 9.4526"], "static_permittivity_in_r2SCAN_xx_yy_zz": [9.7, 9.7, 10.4], "supercells": {"small": {"atoms": 96, "nearest_image_Å": 10.7}, "main": {"atoms": 160, "nearest_image_Å": 12.3, "matrix": [[0, 4, 0], [2, -1, -1], [-5, -2, 0]], "k_point": [0.188, 0.145, 0.25]}, "large": {"atoms": 320, "nearest_image_Å": 15.9}}}, "notes_on_the_results": {"notes_with_values_in_HSE06_unless_they_name_another_method": ["Sc_Si(+1) has another spin within 0.1 eV, so its spin is undecided."]}, "run_times": ["search of many r²SCAN relaxations, four at a time, in the small cell, 13 runs (96 atoms): 622 to 2,418 s each on 16 vCPUs (AMD EPYC).", "r²SCAN relaxation, in the main cell, 49 runs: 23 to 130 s each on 8 vCPUs (AMD EPYC, Intel Xeon).", "HSE06 band edges, in the primitive cell (8 atoms): 8 s on 32 vCPUs (AMD EPYC).", "r²SCAN band edges, in the primitive cell, 2 runs (8 atoms): 6 to 10 s each on 32 vCPUs (AMD EPYC).", "HSE06 relaxation, in the main cell, 18 runs: 5 to 12 s each on one H100.", "r²SCAN single point, in the main cell on 2×2×2 k-points, 39 runs: 31 to 101 s each on 16 vCPUs (AMD EPYC, Intel Xeon).", "r²SCAN single point, in the main cell, 16 runs: 24 to 60 s each on 8 vCPUs (AMD EPYC, Intel Xeon).", "r²SCAN relaxation, in the large cell: 31 s on 32 vCPUs (AMD EPYC).", "r²SCAN relaxation, in the large cell, 4 runs: 5 to 9 s each on one H100."]}